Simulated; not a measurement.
{"formula": "Nd(ClO4)3", "space_group": "P6_3/m", "property": "band gap under pressure", "method": {"name": "r²SCAN, from cells of slightly less and more volume with the shape and atoms relaxed, at 0 K", "program": "our DFT code", "known_error": "In our tests of r²SCAN on nine mostly stiff crystals without moments, the gap's dE/d ln V was on average 1.0 eV from the measured one and its dE/dP 7 meV per GPa, though a soft crystal's error per GPa can be many times that; none of those tests used our PAW files with 4f in the core."}, "notes": ["With 4f held in the core, the band edges are those of the other electrons, and the real crystal may have a 4f level between them.", "The remaining notes are on the crystal's structure and ground state.", "Nd is calculated as trivalent, with its 4f electrons held in the core, so their moment and levels are left out. Its PAW file is pslibrary's, regenerated with an added f projector that was set by agreement with VASP.", "The gap in r²SCAN is usually too narrow, but the 4f levels that are left out, above all Pr's and Tb's, can really lie inside a wide gap, and make the real one narrower still."], "caution": "The crystal's structure or ground state is in some doubt; see the notes after the results.", "structure": {"cell": {"a": 9.337, "c": 5.843}, "sites": [["Nd", "2c", "1/3", "2/3", 0.25], ["Cl", "6h", 0.3858, 0.0935, 0.25], ["O", "6h", 0.0253, 0.469, 0.25], ["O", "6h", 0.2122, 0.0165, 0.25], ["O", "12i", 0.1992, 0.7447, 0.5495]], "relaxed_in": "r²SCAN", "starting_structure": "a measured one from the Crystallography Open Database"}, "values": {"gap_slope_with_pressure_meV_per_GPa": 99.2, "gap_slope_with_log_volume_eV": -2.67, "least_direct_gap_slope_with_log_volume_eV": -2.95, "hydrostatic_bulk_modulus_GPa": 26.9}, "ground_state": {"method": "r²SCAN", "program": "our DFT code", "energy_above_hull_meV_per_atom": 106, "band_gap_eV": 5.76, "magnetic_order_without_4f_moments": "none"}, "notes_on_the_results": {"notes": ["With 2% less and more volume (steps of 0.02 in ln V), and the shape and atoms relaxed, the pressure changes by +0.57 and −0.51 GPa, which is a bulk modulus of 26.9 GPa. Each 1% of volume changes a by 0.52% and c by −0.04%.", "The r²SCAN gap changes by +53 meV when squeezed and by −54 meV when stretched, so dE/d ln V is −2.67 eV and dE/dP is 99.2 meV per GPa.", "The least direct gap changes by +57 meV when squeezed and by −61 meV when stretched, so its dE/d ln V is −2.95 eV and its dE/dP is 109.4 meV per GPa.", "The remaining notes are on the crystal's structure and ground state.", "Learned potentials relaxed some other structures of this formula and put them higher, and DFT didn't calculate them, so one may still be lower."]}, "run_times": {"this_property": ["Our DFT code, r²SCAN relaxation in a fixed cell, 5 runs (32 atoms, 112 k-points): from 16 s (1 step) to 29 s (6 steps) on 16 vCPUs (AMD EPYC), summing to 1.8 min.", "Our DFT code, r²SCAN single point with band energies, 3 runs (32 atoms, 36 k-points, bands at 34 k-points): 13 to 14 s each on 16 vCPUs (AMD EPYC), summing to 41 s.", "Together these used 40 vCPU-minutes."]}}